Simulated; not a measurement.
{"step": "cyclo[C(CH2CH3)(SiI)CHCHCHCH]* → cyclo[C(CH2CH3)(Si)CHCHCHCH]* + I*", "face": "δ-Ni₂Si(100)", "about": "Part of a network of reactions for the thermal atomic layer deposition of Ni2Si on itself. The slab was cut from the crystal at rev-vdW-DF2's lattice (a = 5.016, b = 3.715, c = 7.040 Å), and is 6.9 Å thick, with its lowest 44% of atoms held and Ni outermost. In rev-vdW-DF2 it had the lowest surface energy, by only 1 to 3%, of 57 endings of 9 low-index faces that aren't polar, each in its smallest cell, at chemical potentials midway between those of the film's equilibria with its two neighbouring solids. In rev-vdW-DF2's tests of this slab with Cl, CO and an adatom, a finer k-mesh than the energies' moved an energy of adsorption by up to 0.007 eV (0.5%), a wider cell (where the site was the same) by 0.009 eV (0.7%), and more held layers by 0.07 eV (5.0%), where the percentages are of those energies' mean size. The film is taken to be this form of the crystal, though it may grow in another, or be amorphous.", "method": "Plane-wave PAW DFT in our DFT code. rev-vdW-DF2 made the structures and vibrations, from starts that learned potentials proposed, and r²SCAN+rVV10, optB88-vdW and RPBE are single points on those structures. optB88-vdW is close kin to rev-vdW-DF2, so their agreement shows little, and RPBE has no dispersion, so it binds large fragments too weakly. A star marks what is adsorbed. Each fragment is alone in its cell on a clean face, where a film that grows is crowded and rough. Energies are electronic, with no zero-point energy unless they say so. The slab is Ni48Si24, with its lowest 32 atoms held, in a cell of 1.05 nm² by 25 Å, with a dipole correction. Its k-mesh is 2×2 shifted for structures and 3×3 for energies, which are extrapolated from a Gaussian smearing of 0.2 eV. Each energy had a search for lower electronic states. rev-vdW-DF2's also tested for a magnet, and the other methods have spin only where it found one. Wavenumbers are with the slab held still, so by the reduced mass the stretch of a bond to one of its atoms is too low, by up to about half where that atom is much the lighter. Reactants and products are each at their lowest found, and apart, from runs that aren't among those timed here. Atoms count as bonded within 1.22 times the sum of their covalent radii plus 0.1 Å, and hollows of different stacking aren't told apart.", "search": "The learned potential PET-MAD began 18 scans and 40 guesses with the bonds half made, and refined the lowest, which it also tried at 24 other places. Another learned potential climbed from 32 copies of the lowest tops. DFT tried 3 of the lowest paths, and a lower one may exist. Moves between sites and conformers are taken to be faster than the step. One calculator jumped between all these structures, which is the likely cause of any warning on its trajectory's energy.", "known_errors": ["Against 15 barriers of small molecules on Ru, Rh, Ir and NiAl, derived from measurements (three are those of functionals that match molecular beams, one of them RPBE), the mean absolute error was 0.41 eV (46% of the mean size) in rev-vdW-DF2, 0.50 (55%) in r²SCAN+rVV10, 0.35 (39%) in optB88-vdW and 0.16 (18%) in RPBE. On average rev-vdW-DF2 put the 7 from the gas 0.56 eV (77%) too low, the 5 splittings on the surface 0.29 eV (31%) too low and the 3 recombinations 0.28 eV (22%) too high. In rev-vdW-DF2, 29 differences between them of over 0.2 eV (0.87 on average) were 58% off, and 86% had the right sign. So rev-vdW-DF2 missed our pass mark (0.2 eV and 25%, with differences under 50% off and 85% right in sign). RPBE met it. Trends between faces are barely tested. No measured case had a halogen, a precursor or a large ligand, or was on Mo or a silicide.", "A random 162 steps were searched again on PET-MAD alone, about three times as hard and from another seed. In rev-vdW-DF2 its top was over 0.1 eV lower (about 14% of a typical barrier) in 24, and that much higher in 11. Only 10 of the lower ones were converged saddles that lead to the products, and those were at most 0.5 eV lower.", "As a test of the program alone, VASP made r²SCAN+rVV10 single points on the same structures for 1099 steps of smaller fragments without spin. Its barriers differed from our DFT code's by a mean 0.004 eV (0.6% of their mean size), and by at most 0.03."], "outcome": "The top is a saddle that was converged on DFT's forces, with a negative curvature along its mode. DFT relaxations from its two sides gave the structures before and after it. Those could stop at 0.05 eV/Å, so either may be a shelf and no true minimum.", "top_above_the_reactants_eV": {"rev-vdW-DF2": 0.1, "r²SCAN+rVV10": 0.14, "optB88-vdW": -0.01, "RPBE": 0.02, "range": "0.15 eV, of values near zero (0.15 eV without RPBE)"}, "reaction_energy_eV": {"rev-vdW-DF2": -1.01, "r²SCAN+rVV10": -1.14, "optB88-vdW": -1.0, "RPBE": -1.09, "range": "0.14 eV, 13% of their mean size (0.14 eV without RPBE)", "signs": "agree"}, "rates": {"about": "By transition-state theory, at kT/h over the highest in free energy of the top and the two sides, with no tunnelling, diffusion or count of equivalent paths. Where two fragments meet, a constant is per site, and is to be multiplied by both coverages. The adsorbate's atoms vibrate harmonically on a rigid slab, with imaginary modes and those under 50 cm⁻¹ raised to that, which understates the entropy of what is loosely bound.", "°C": [200, 300, 400], "forward": {"rev-vdW-DF2_zero_point_change_to_the_top_eV": 0.02, "rev-vdW-DF2_prefactor_over_the_top_at_300_°C_per_s": "6.4e+12", "log10_rate_constant_per_s": {"rev-vdW-DF2": [11.5, 11.7, 11.9], "r²SCAN+rVV10": [11.0, 11.4, 11.6], "optB88-vdW": [12.6, 12.7, 12.7], "RPBE": [12.3, 12.4, 12.5], "range": [1.6, 1.3, 1.1], "range_without_RPBE": [1.6, 1.3, 1.1]}}, "backward": {"rev-vdW-DF2_zero_point_change_to_the_top_eV": 0.0, "rev-vdW-DF2_prefactor_over_the_top_at_300_°C_per_s": "5.4e+12", "log10_rate_constant_per_s": {"rev-vdW-DF2": [0.9, 3.0, 4.4], "r²SCAN+rVV10": [-0.9, 1.5, 3.2], "optB88-vdW": [2.2, 4.1, 5.4], "RPBE": [0.9, 3.0, 4.5], "range": [3.1, 2.6, 2.2], "range_without_RPBE": [3.1, 2.6, 2.2]}}}, "in_rev-vdW-DF2": {"apart": {"cyclo[C(CH2CH3)(SiI)CHCHCHCH]*": "Si to 3 Ni and 2 Si; I to 1 Ni; C to 1 Ni (×4)", "cyclo[C(CH2CH3)(Si)CHCHCHCH]*": "Si to 3 Ni and 3 Si; C to 1 Ni (×4)", "I*": "I to 2 Ni"}, "along_the_path": {"before": {"eV_against_the_top_on_the_structures_mesh": -0.04, "parting_Si9–I10_Å": 2.67, "bonded": "Si to 2 Ni and 1 Si; I to 1 Ni; C to 1 Ni (×4)"}, "top": {"eV_against_the_top_on_the_structures_mesh": 0.0, "parting_Si9–I10_Å": 2.82, "bonded": "Si to 2 Ni and 1 Si; I to 1 Ni; C to 1 Ni (×4)"}, "after": {"eV_against_the_top_on_the_structures_mesh": -0.41, "parting_Si9–I10_Å": 3.97, "bonded": "Si to 4 Ni and 1 Si; I to 2 Ni; C to 1 Ni (×4)"}}, "at_the_top": {"bonds_to_the_slab_Å": {"Si9–Ni(s)": [2.15, 2.25], "Si9–Si(s)": [2.59], "I10–Ni(s)": [2.6], "C11–Ni(s)": [2.13], "C13–Ni(s)": [2.12], "C15–Ni(s)": [2.06], "C17–Ni(s)": [2.15]}, "own_bonds_Å": {"C1–C5": 1.53, "C5–C8": 1.55, "C8–Si9": 1.93, "Si9–I10": 2.82, "C8–C11": 1.52, "C11–C13": 1.41, "C13–C15": 1.47, "C8–C17": 1.52, "C15–C17": 1.41}, "bader_charge_e": 0.02, "bader_charges_e": {"C1": 0.02, "C5": 0.06, "C8": -0.58, "Si9": 1.07, "I10": -0.31, "C11": -0.12, "C13": -0.11, "C15": -0.12, "C17": -0.12}, "work_function_eV": {"clean": 4.95, "with_it": 4.1}, "d_band_centre_of_the_bonded_atoms_when_clean_eV": -1.48, "largest_move_of_a_slab_atom_Å": 0.55, "wavenumbers_cm-1": "25i 39 75 82 97 106 116 147 169 207 242 256 303 323 352 410 465 555 580 722 740 750 764 781 841 861 875 924 964 984 1028 1042 1059 1081 1122 1225 1253 1295 1313 1341 1366 1395 1427 1440 1449 2914 2926 2957 2992 3016 3084 3091 3102 3106", "structure_Å": "C1 0.00 0.00 4.22; H2 0.20 -0.10 5.29; H3 0.25 1.03 3.92; H4 0.69 -0.67 3.68; C5 -1.45 -0.35 3.91; H6 -2.13 0.32 4.47; H7 -1.67 -1.38 4.25; C8 -1.83 -0.25 2.41; Si9 -0.65 -1.27 1.29; I10 -0.48 -3.90 2.31; C11 -1.80 1.19 1.92; H12 -0.94 1.84 2.13; C13 -3.12 1.66 1.80; H14 -3.43 2.71 1.86; C15 -4.05 0.53 1.99; H16 -5.11 0.65 2.20; C17 -3.29 -0.64 2.19; H18 -3.68 -1.57 2.59; Si(s) -1.84 -0.71 -0.94; Ni(s) 0.42 -1.06 -0.57; Ni(s) -1.34 -3.01 0.02; Ni(s) -2.27 1.46 -0.14; Ni(s) -3.98 -0.43 0.17"}}, "run_times": ["a search for a fragment's poses with the learned potential PET-MAD (90 atoms): 690 s on 16 vCPUs (AMD EPYC).", "a search for a step's saddles with the learned potential PET-MAD (90 atoms): 768 s on 16 vCPUs (AMD EPYC).", "rev-vdW-DF2 search for a saddle and its ends in our DFT code, with the learned potential PET-MAD choosing the steps, 2 runs (90 atoms): 429 to 578 s each on 16 vCPUs (AMD EPYC).", "rev-vdW-DF2 relaxation of a slab in our DFT code (72 atoms): 23 s on 16 vCPUs (AMD EPYC).", "rev-vdW-DF2 single point on a slab in our DFT code, with a search for lower electronic states, 3 runs (72 to 90 atoms): 17 to 486 s each on 16 vCPUs (AMD EPYC).", "r²SCAN+rVV10 single point on a slab in our DFT code, with a search for lower electronic states, 2 runs (72 to 90 atoms): 100 to 248 s each on 16 vCPUs (AMD EPYC).", "optB88-vdW single point on a slab in our DFT code, with a search for lower electronic states, 2 runs (72 to 90 atoms): 37 to 205 s each on 16 vCPUs (AMD EPYC).", "RPBE single point on a slab in our DFT code, with a search for lower electronic states, 2 runs (72 to 90 atoms): 30 to 157 s each on 16 vCPUs (AMD EPYC, Intel Xeon).", "searches for saddles and their ends with a learned potential, and not DFT (90 atoms): 32 s on one shared H100.", "rev-vdW-DF2 force constants of an adsorbate by finite differences in our DFT code, 3 runs (90 atoms): 514 to 1,212 s each on 16 vCPUs (AMD EPYC, Intel Xeon)."]}